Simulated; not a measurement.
{"formula": "MoO2", "space_group": "P2_1/c", "property": "cell", "units": {"volume": "Å³ per atom", "a": "Å", "b": "Å", "c": "Å", "β": "degrees"}, "notes": ["A calculated cell leaves out zero-point and thermal expansion, unless its method names them.", "The starting structure is a calculated one from the Materials Project, with 12 atoms in the primitive cell.", "The ground states with a U are in r²SCAN+U (U = 2.7 eV on Mo) and PBE+U (U = 4.38 eV on Mo).", "Each ground state has the lowest of a few collinear magnetic orders, which needn't be the real crystal's.", "A method without structure_from relaxed the crystal itself. Its time sums all of its runs on this crystal, with any search of magnetic orders. A method with structure_from starts from that ground state, whose runs its time leaves out, and so does one with relaxed_again_from, which then relaxes the crystal by its own method. Runs on elements and free atoms, which many crystals share, are mostly left out too. Machines differ, so like runs' times can differ severalfold. K-points are counted before symmetry."], "calculated": {"learned potentials": [{"method": "PET-OMATPES (a learned potential that was trained on r²SCAN), at its own relaxed structure and not DFT's", "program": "UPET 0.3.1; MACE 0.3.16; ASE 3.30", "calculation": "a look by learned potentials", "qualified_as": {"volume": "in space group P4_2/mnm"}, "values": {"volume": 11.0}, "vCPU_hours": 2.2, "longest_run": "The learned potentials MACE-MPA-0, PET-MAD, PET-OMat and PET-OMATPES, relaxation in each (124 atoms): 5.5 min on 4 vCPUs (AMD EPYC)"}], "the local density approximation": [{"method": "LDA", "program": "our DFT code", "values": {"volume": 10.62, "a": 5.491, "b": 4.82, "c": 5.578, "β": 120.29}, "magnetic_order": "none", "vCPU_hours": 0.27, "longest_run": "Our DFT code, LDA single point (12 atoms, 126 k-points, spin-polarised, light settings): 22 s on 4 vCPUs (Intel Xeon)"}], "GGAs": [{"method": "AM05", "program": "VASP 6.6.1", "values": {"volume": 10.84, "a": 5.532, "b": 4.856, "c": 5.616, "β": 120.39}, "magnetic_order": "none"}, {"method": "BLYP", "program": "our DFT code", "values": {"volume": 11.51, "a": 5.64, "b": 4.935, "c": 5.725, "β": 119.96}, "magnetic_order": "none", "vCPU_hours": 0.33, "longest_run": "Our DFT code, BLYP single point (12 atoms, 64 k-points, spin-polarised): 22 s on 4 vCPUs (Intel Xeon)"}, {"method": "PBE", "program": "VASP 6.6.1", "values": {"volume": 11.17, "a": 5.586, "b": 4.897, "c": 5.671, "β": 120.21}, "magnetic_order": "none"}, {"method": "PBE", "program": "our DFT code", "values": {"volume": 11.16, "a": 5.582, "b": 4.897, "c": 5.671, "β": 120.23}, "magnetic_order": "none", "vCPU_hours": 0.27, "longest_run": "Our DFT code, PBE single point (12 atoms, 64 k-points, spin-polarised): 17 s on 4 vCPUs (Intel Xeon)"}, {"method": "PBEsol", "program": "our DFT code", "values": {"volume": 10.84, "a": 5.528, "b": 4.856, "c": 5.615, "β": 120.33}, "magnetic_order": "none", "vCPU_hours": 0.32, "longest_run": "Our DFT code, PBEsol single point (12 atoms, 672 k-points): 54 s on 4 vCPUs (Intel Xeon)"}, {"method": "PBEsol", "program": "VASP 6.6.1", "values": {"volume": 10.85, "a": 5.531, "b": 4.857, "c": 5.616, "β": 120.32}, "magnetic_order": "none"}, {"method": "revPBE", "program": "our DFT code", "values": {"volume": 11.31, "a": 5.608, "b": 4.918, "c": 5.696, "β": 120.26}, "magnetic_order": "none", "vCPU_hours": 0.26, "longest_run": "Our DFT code, revPBE single point (12 atoms, 120 k-points, spin-polarised, light settings): 40 s on 4 vCPUs (Intel Xeon)"}, {"method": "RPBE", "program": "our DFT code", "values": {"volume": 11.36, "a": 5.618, "b": 4.926, "c": 5.705, "β": 120.26}, "magnetic_order": "none", "vCPU_hours": 0.31, "longest_run": "Our DFT code, RPBE single point (12 atoms, 120 k-points, spin-polarised, light settings): 27 s on 4 vCPUs (Intel Xeon)"}], "GGAs with dispersion forces": [{"method": "BEEF-vdW", "program": "VASP 6.6.1", "values": {"volume": 11.28, "a": 5.595, "b": 4.909, "c": 5.688, "β": 119.99}, "magnetic_order": "none"}, {"method": "optB86b-vdW", "program": "VASP 6.6.1", "values": {"volume": 11.02, "a": 5.551, "b": 4.882, "c": 5.642, "β": 120.12}, "magnetic_order": "none"}, {"method": "optB88-vdW", "program": "VASP 6.6.1", "values": {"volume": 11.14, "a": 5.572, "b": 4.893, "c": 5.66, "β": 119.98}, "magnetic_order": "none"}, {"method": "PBE+D3", "program": "our DFT code", "values": {"volume": 11.0, "a": 5.55, "b": 4.877, "c": 5.641, "β": 120.17}, "magnetic_order": "none", "vCPU_hours": 0.23, "longest_run": "Our DFT code, PBE+D3 single point (12 atoms, 120 k-points, spin-polarised, light settings): 27 s on 4 vCPUs (Intel Xeon)"}, {"method": "rev-vdW-DF2", "program": "VASP 6.6.1", "values": {"volume": 11.04, "a": 5.555, "b": 4.882, "c": 5.645, "β": 120.09}, "magnetic_order": "none"}, {"method": "revPBE+D3", "program": "our DFT code", "values": {"volume": 10.98, "a": 5.539, "b": 4.881, "c": 5.634, "β": 120.1}, "magnetic_order": "none", "vCPU_hours": 0.25, "longest_run": "Our DFT code, revPBE+D3 single point (12 atoms, 64 k-points, spin-polarised): 17 s on 4 vCPUs (Intel Xeon)"}, {"method": "rVV10", "program": "VASP 6.6.1", "values": {"volume": 11.38, "a": 5.61, "b": 4.919, "c": 5.703, "β": 119.81}, "magnetic_order": "none"}, {"method": "vdW-DF-cx", "program": "VASP 6.6.1", "values": {"volume": 10.93, "a": 5.537, "b": 4.87, "c": 5.625, "β": 120.19}, "magnetic_order": "none"}, {"method": "vdW-DF2", "program": "VASP 6.6.1", "values": {"volume": 11.77, "a": 5.675, "b": 4.964, "c": 5.766, "β": 119.58}, "magnetic_order": "none"}, {"method": "vdW-DF3-opt2", "program": "VASP 6.6.1", "values": {"volume": 11.01, "a": 5.549, "b": 4.878, "c": 5.639, "β": 120.09}, "magnetic_order": "none"}], "meta-GGAs": [{"method": "LAK", "program": "VASP 6.6.1", "notes": ["The ground state's runs didn't search the filling of the open d or f shell, so a state of lower energy, perhaps with a gap, may have been missed."], "values": {"volume": 11.36, "a": 5.61, "b": 4.894, "c": 5.693, "β": 119.27}, "magnetic_order": "antiferromagnetic"}, {"method": "MS2", "program": "VASP 6.6.1", "values": {"volume": 10.93, "a": 5.534, "b": 4.869, "c": 5.633, "β": 120.23}, "magnetic_order": "none"}, {"method": "revTPSS", "program": "VASP 6.6.1", "values": {"volume": 11.03, "a": 5.559, "b": 4.89, "c": 5.649, "β": 120.43}, "magnetic_order": "none"}, {"method": "r²SCAN", "program": "our DFT code", "values": {"volume": 10.95, "a": 5.537, "b": 4.873, "c": 5.637, "β": 120.24}, "magnetic_order": "none", "vCPU_hours": 0.43, "longest_run": "Our DFT code, r²SCAN single point (12 atoms, 126 k-points, spin-polarised, light settings): 34 s on 4 vCPUs (Intel Xeon)"}, {"method": "r²SCAN", "program": "VASP 6.6.1", "values": {"volume": 10.95, "a": 5.537, "b": 4.873, "c": 5.637, "β": 120.21}, "magnetic_order": "none"}, {"method": "r²SCAN", "program": "ABINIT 10.8.3", "values": {"volume": 10.99, "a": 5.543, "b": 4.877, "c": 5.641, "β": 120.18}, "magnetic_order": "none"}, {"method": "r²SCAN+D3", "program": "our DFT code", "values": {"volume": 10.88, "a": 5.522, "b": 4.865, "c": 5.624, "β": 120.21}, "magnetic_order": "none", "vCPU_hours": 0.52, "longest_run": "Our DFT code, r²SCAN+D3 single point (12 atoms, 126 k-points, spin-polarised, light settings): 40 s on 4 vCPUs (Intel Xeon)"}, {"method": "r²SCAN+D4", "program": "our DFT code", "values": {"volume": 10.89, "a": 5.526, "b": 4.864, "c": 5.626, "β": 120.21}, "magnetic_order": "none", "vCPU_hours": 0.31, "longest_run": "Our DFT code, r²SCAN+D4 single point (12 atoms, 64 k-points, spin-polarised): 27 s on 4 vCPUs (Intel Xeon)"}, {"method": "r²SCAN+rVV10", "program": "our DFT code", "values": {"volume": 10.88, "a": 5.52, "b": 4.867, "c": 5.622, "β": 120.15}, "magnetic_order": "none", "vCPU_hours": 0.41, "longest_run": "Our DFT code, r²SCAN+rVV10 single point (12 atoms, 64 k-points, spin-polarised): 28 s on 4 vCPUs (Intel Xeon)"}, {"method": "SCAN", "program": "VASP 6.6.1", "values": {"volume": 10.93, "a": 5.53, "b": 4.868, "c": 5.632, "β": 120.15}, "magnetic_order": "none"}], "functionals with a Hubbard U": [{"method": "PBE+U", "program": "our DFT code", "values": {"volume": 11.86}, "magnetic_order": "ferromagnetic", "vCPU_hours": 3.6, "longest_run": "Our DFT code, PBE+U search for the lowest filling of the orbitals (12 atoms, 3×3×3 k-mesh, spin-polarised, light settings): 4.0 min on 4 vCPUs (Intel Xeon)", "notes_on_the_results": {"notes": ["Its relaxed structure has space group P4_2/mnm."]}}, {"method": "r²SCAN+U", "program": "our DFT code", "values": {"volume": 11.56}, "magnetic_order": "ferromagnetic", "vCPU_hours": 4.5, "longest_run": "Our DFT code, r²SCAN+U search for the lowest filling of the orbitals (12 atoms, 3×3×3 k-mesh, spin-polarised, light settings): 3.0 min on 4 vCPUs (AMD EPYC)", "notes_on_the_results": {"notes": ["Its relaxed structure has space group P4_2/mnm."]}}], "hybrid functionals": [{"method": "B3LYP", "program": "our DFT code", "values": {"volume": 11.22, "a": 5.582, "b": 4.89, "c": 5.673, "β": 119.61}, "magnetic_order": "antiferromagnetic", "vCPU_hours": 19, "longest_run": "Our DFT code, B3LYP single point (24 atoms, 48 k-points, spin-polarised): 6.5 min on 16 vCPUs (Intel Xeon)"}, {"method": "HSE06", "program": "our DFT code", "values": {"volume": 10.91, "a": 5.53, "b": 4.85, "c": 5.619, "β": 119.73}, "magnetic_order": "antiferromagnetic", "vCPU_hours": 16, "longest_run": "Our DFT code, HSE06 single point (24 atoms, 48 k-points, spin-polarised): 5.5 min on 16 vCPUs (AMD EPYC)"}, {"method": "HSE06+D3", "program": "our DFT code", "values": {"volume": 10.73, "a": 5.492, "b": 4.833, "c": 5.587, "β": 119.77}, "magnetic_order": "antiferromagnetic", "vCPU_hours": 16, "longest_run": "Our DFT code, HSE06 single point with band energies (24 atoms, 64 k-points, bands at 10 k-points, spin-polarised): 6.3 min on 16 vCPUs (AMD EPYC)"}, {"method": "HSEsol", "program": "our DFT code", "values": {"volume": 10.67, "a": 5.485, "b": 4.83, "c": 5.584, "β": 120.04}, "magnetic_order": "antiferromagnetic", "vCPU_hours": 40, "longest_run": "Our DFT code, HSEsol relaxation (24 atoms, 48 k-points, spin-polarised, 6 steps): 70 min on 16 vCPUs (AMD EPYC)"}, {"method": "PBE0", "program": "our DFT code", "values": {"volume": 10.92, "a": 5.531, "b": 4.85, "c": 5.622, "β": 119.66}, "magnetic_order": "antiferromagnetic", "vCPU_hours": 14, "longest_run": "Our DFT code, PBE0 single point (24 atoms, 48 k-points, spin-polarised): 6.2 min on 16 vCPUs (AMD EPYC)"}, {"method": "r²SCAN0", "program": "our DFT code", "values": {"volume": 10.91, "a": 5.528, "b": 4.83, "c": 5.606, "β": 119.02}, "magnetic_order": "antiferromagnetic", "vCPU_hours": 15, "longest_run": "Our DFT code, r²SCAN0 relaxation (12 atoms, 96 k-points, 10 steps): 7.4 min on 16 vCPUs (AMD EPYC)"}, {"method": "r²SCANh", "program": "our DFT code", "values": {"volume": 10.93, "a": 5.534, "b": 4.857, "c": 5.623, "β": 119.77}, "magnetic_order": "antiferromagnetic", "vCPU_hours": 25, "longest_run": "Our DFT code, r²SCANh relaxation (24 atoms, 48 k-points, spin-polarised, 6 steps): 28 min on 16 vCPUs (AMD EPYC)"}]}, "without_a_value": [{"methods": ["r²SCAN-L in VASP"], "why": "Our set-up doesn't run it."}, {"methods": ["OFR2 in VASP"], "why": "Our set-up doesn't run it."}]}